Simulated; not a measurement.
{"formula": "K2CuNbS4", "space_group": "Fddd", "property": "the band gap in the modified Becke–Johnson potential, a semilocal stand-in for a hybrid", "method": {"name": "the mBJ potential, starting from the crystal as relaxed in r²SCAN+rVV10", "program": "VASP 6.6.1", "run_in": "mBJ", "in_general": "Tran and Blaha's potential (2009) is made for gaps. It is self-consistent on the ground state's structure and magnetic order, without spin–orbit coupling. In our tests against measured gaps, it erred by 0.2 eV without bias for 29 common s–p semiconductors, where r²SCAN was 0.55 too low. mBJ averaged 0.7 too low for wide-gap insulators, 0.4 for empty d shells and 1.3 for copper(I). Open d shells can be far off. VASP gives the potential and its levels, and our own scripts find the band edges.", "caveats": ["The authors of mBJ fitted its two parameters to the measured band gaps of 23 solids, and this crystal may have been among them."]}, "structure": {"origin_choice": 2, "cell": {"a": 5.525, "b": 12.969, "c": 22.868}, "sites": [["K", "16g", 0.125, 0.125, 0.446], ["Cu", "8a", 0.125, 0.125, 0.125], ["Nb", "8b", 0.125, 0.125, 0.625], ["S", "32h", 0.1196, 0.2732, 0.9313]], "relaxed_in": "r²SCAN+rVV10", "starting_structure": "a measured one from the Crystallography Open Database"}, "values": {"band_gap_in_mBJ_in_eV": 2.19, "excess_of_the_least_direct_gap_over_the_band_gap_in_mBJ_in_eV": 0.22}, "notes_on_the_results": {"notes": ["Band gap in mBJ, by VASP, on the structure that r²SCAN+rVV10 gave: 2.19 eV, indirect, from a point near k = (0.47, 0, 0) to Γ. The least direct gap is 2.41 eV, at a point near k = (0.47, 0, 0). Here k is in the reciprocal axes of the conventional cell.", "The potential's strength c, which follows from the cell's mean of |∇ρ|/ρ, is 1.31. Becke and Johnson's own potential has c = 1.", "Band gap in r²SCAN+rVV10 itself, by our DFT code in the ground state: 2.20 eV, indirect, from a point near k = (0.47, 0, 0) to a point near k = (0, 0, 0.72)."]}, "run_times": {"this_calculation": ["VASP, mBJ ground state and band-edge search (16 atoms, 20 k-points): 13 min on 16 vCPUs (Intel Xeon)."]}}